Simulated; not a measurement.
{"formula": "MnFeP2", "space_group": "P2_1/m", "property": "electric field gradients and quadrupole couplings", "method": {"name": "r²SCAN", "program": "dft", "known_error": "In our tests on 74 crystals, none a known magnet or with a U, 83 quadrupole couplings lay typically 10% from the measured ones, but small ones can be far off, and in four salts with nearly degenerate d orbitals Fe's Mössbauer splittings were mostly 1.6 to 3 times too large."}, "notes": ["The gradients are for atoms at rest. Vzz is the tensor's principal value of largest size. A coupling is the size of eQVzz/h, for the isotope's tabulated quadrupole moment Q (Stone, IAEA, INDC(NDS)-0833, 2021). A site's number counts its element's sites in the structure's order.", "The gradients are those of the magnetic state, whose order, uneven filling of the orbitals or slight distortion can give a site a gradient or an asymmetry that the structure's symmetry forbids. Where it makes a site's atoms differ, the largest is given. An NQR line leaves out the hyperfine field of that order, which would split it.", "The remaining notes are on the crystal's structure and ground state.", "r²SCAN puts the magnetic metals Cr, Fe and Co too low in energy beside many of their compounds, so one that has been made can seem unstable, most of all where that element is among its competing phases.", "r²SCAN can give a metal moments that are too large, or that the real one lacks, and can choose the wrong order."], "caution": "Some of these results are doubtful; see the notes after them.", "values": {"sites": {"Mn": {"Vzz_1e21_V_per_m2": 2.83, "asymmetry": 0.87, "Vzz_axis": "along b", "isotope": "55Mn", "quadrupole_coupling_size_MHz": 22.5, "highest_NQR_line_MHz": 6.09}, "Fe": {"Vzz_1e21_V_per_m2": -4.24, "asymmetry": 0.73}, "P1": {"Vzz_1e21_V_per_m2": -4.25, "asymmetry": 0.33}, "P2": {"Vzz_1e21_V_per_m2": -4.44, "asymmetry": 0.6}}}, "structure": {"cell": {"a": 5.193, "b": 3.145, "c": 5.798, "beta": 90.3}, "sites": [["Mn", "2e", 0.0032, 0.25, 0.1955], ["Fe", "2e", 0.5053, 0.25, 0.2989], ["P", "2e", 0.1944, 0.25, 0.5683], ["P", "2e", 0.6844, 0.25, 0.9288]], "relaxed_in": "r²SCAN", "starting_structure": "a calculated one from the Open Quantum Materials Database"}, "ground_state": {"method": "r²SCAN", "program": "dft", "energy_above_hull_meV_per_atom": 18, "magnetic_order": "antiferromagnetic"}, "notes_on_the_results": {"notes": ["By Löwdin's projections, Mn's d orbitals hold 5.97 electrons, and dxy + dx²−y² − (dxz + dyz)/2 − dz² is +0.03, with z along the axis of Vzz. These counts move charge from anions to cations, so they compare only between sites with like neighbours, and to about 0.03 electron. A positive imbalance makes Vzz more positive, but uneven p orbitals, which aren't counted, often outweigh it.", "At Fe, P1 and P2, a coarser mesh of k-points may change the gradient by up to a quarter, or by 0.04 × 10²¹ V/m² where it is small.", "Where the asymmetry is near 1, Vzz's sign and axis say little.", "The remaining notes are on the crystal's structure and ground state.", "Another structure of this formula, one from the Materials Project in space group Pmc2_1, lies 14 meV per atom below the crystal."]}, "run_times": {"this_property": ["r²SCAN single point with electric field gradients, 2 runs (16 atoms, spin-polarised): 40 s (450 k-points) and 87 s (960 k-points) on 16 vCPUs (Intel Xeon).", "r²SCAN single point (16 atoms, 450 k-points, spin-polarised): 67 s on 16 vCPUs (Intel Xeon).", "Together these used 52 vCPU-minutes."]}}